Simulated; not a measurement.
{"formula": "LaGeSbO6", "space_group": "P312", "property": "effective masses", "method": {"name": "r²SCAN without spin–orbit coupling or phonons, as the bare bands' conductivity masses, averaged over each edge's carriers at 300 K", "program": "The DFT code and BoltzTraP2 26.3.1", "known_error": "We have no test on bands as narrow as its holes', whose masses depend strongly on the functional, and whose real carriers often hop as small polarons, while in our tests the electrons' masses of 12 semiconductors were 8% off HSE06's."}, "notes": ["A carrier's mass is the harmonic mean over directions.", "The distance to the next band is the least at one k-point, among the states within 0.1 eV of the edge.", "Coordinates of k are in the reciprocal axes of the conventional cell.", "The remaining notes are on the crystal's structure and ground state.", "The gap in r²SCAN is typically 20 to 30% too narrow, by our tests."], "values": {"electron_mass_mₑ": 0.51, "electron_masses_by_direction_mₑ": {"in the ab plane": 0.48, "along c": 0.6}, "electron_density_of_states_mass_mₑ": 0.5, "effective_density_of_conduction_states_at_300_K_per_cm3": 8.9e+18, "conduction_bottom_at": "Γ", "distance_to_the_next_conduction_band_eV": 0.95, "hole_mass_mₑ": 3.4, "hole_masses_by_direction_mₑ": {"in the ab plane": 3.4, "along c": 3.5}, "hole_density_of_states_mass_mₑ": 12, "effective_density_of_valence_states_at_300_K_per_cm3": 1e+21, "valence_top_at": "near k = (0.18, 0.13, 0.06)", "distance_to_the_next_valence_band_eV": 0.04}, "structure": {"cell": {"a": 5.127, "c": 5.246}, "sites": [["La", "1a", 0, 0, 0], ["Ge", "1d", "1/3", "2/3", 0.5], ["Sb", "1f", "2/3", "1/3", 0.5], ["O", "6l", 0.0116, 0.3803, 0.2933]], "relaxed_in": "r²SCAN", "starting_structure": "a calculated one, made by putting other elements into a structure from the Materials Project or the Crystallography Open Database and relaxing it with the learned potential PET-OMat"}, "ground_state": {"method": "r²SCAN", "program": "dft", "energy_above_hull_meV_per_atom": 0, "magnetic_order": "none"}, "notes_on_the_results": {"notes": ["The valence band comes within 0.02 eV of its top at a point near k = (0.25, 0, 0) too."]}, "run_times": {"this_property": ["r²SCAN single point with band energies, 3 runs (9 atoms, 81 k-points): from 7 s (bands at 1 k-point) to 14 s (bands at 101 k-points) on 4 vCPUs (AMD EPYC), summing to 32 s.", "r²SCAN single point with band energies, 3 runs (9 atoms, 81 k-points): from 8 s to 11 s (both of those: bands at 320 k-points) on 16 vCPUs (AMD EPYC), summing to 30 s.", "BoltzTraP2, band interpolation and Boltzmann transport (9 atoms, 5 bands, 415 irreducible k-points): 7 s on 4 vCPUs (AMD EPYC).", "Together these used 11 vCPU-minutes."]}}